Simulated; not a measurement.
{"formula": "BiInS3", "space_group": "Ama2", "property": "effective masses", "method": {"name": "r²SCAN+rVV10 without spin–orbit coupling or phonons, as the bare bands' conductivity masses, averaged over each edge's carriers at 300 K", "program": "The DFT code and BoltzTraP2 26.3.1", "known_error": "In our tests against HSE06 with spin–orbit coupling, r²SCAN's mean masses were 8% off for the electrons of 12 semiconductors and 13% off for the holes of nine, which were mostly too light."}, "notes": ["The layers lie in the ac plane.", "A carrier's mass is the harmonic mean over directions.", "The distance to the next band is the least at one k-point, among the states within 0.1 eV of the edge.", "Spin–orbit coupling on its heavy atoms can change the masses markedly.", "Coordinates of k are in the reciprocal axes of the conventional cell."], "caution": "Some of these results are doubtful; see the notes after them.", "values": {"electron_mass_mₑ": 0.36, "electron_masses_by_direction_mₑ": {"along a": 0.23, "along b": 0.35, "along c": 0.82}, "electron_mass_within_layers_mₑ": 0.36, "electron_density_of_states_mass_mₑ": 0.41, "effective_density_of_conduction_states_at_300_K_per_cm3": 6.5e+18, "conduction_bottom_at": "Γ", "distance_to_the_next_conduction_band_eV": 0.52, "hole_mass_mₑ": 1.2, "hole_masses_by_direction_mₑ": {"along a": 0.73, "along b": 1.4, "along c": 2.4}, "hole_mass_within_layers_mₑ": 1.1, "hole_density_of_states_mass_mₑ": 2.5, "effective_density_of_valence_states_at_300_K_per_cm3": 9.9e+19, "valence_top_at": "near k = (0.15, 0, 0)", "distance_to_the_next_valence_band_eV": 0.24}, "structure": {"cell": {"a": 3.812, "b": 19.267, "c": 6.848}, "sites": [["Bi", "4b", 0.25, 0.1553, 0], ["In", "4b", 0.25, 0.3554, 0.0147], ["S", "4b", 0.25, 0.0829, 0.3372], ["S", "4b", 0.25, 0.2345, 0.6322], ["S", "4b", 0.25, 0.4224, 0.3378]], "relaxed_in": "r²SCAN+rVV10", "starting_structure": "a calculated one from the Alexandria database"}, "ground_state": {"method": "r²SCAN+rVV10", "program": "dft", "energy_above_hull_meV_per_atom": 69, "magnetic_order": "none"}, "notes_on_the_results": {"notes": ["With spin–orbit coupling the conduction bottom is at a point near k = (0.01, 0.99, 0), so the electrons' masses may differ from these.", "The remaining notes are on the crystal's structure and ground state.", "The crystal lies 69 meV per atom above another structure of this formula, one built by analogy with a form of InSbS₃, in space group Pnma.", "Spin–orbit coupling narrows the gap in r²SCAN+rVV10 little, if at all. In our tests on such compounds of Pb, Bi or Po, that gap was typically 20 to 30% narrower than HSE06's, which may itself be too wide."]}, "run_times": {"this_property": ["r²SCAN+rVV10 single point with band energies, 3 runs (10 atoms, 36 k-points): from 9 s (bands at 1 k-point) to 21 s (bands at 51 k-points) on 4 vCPUs (AMD EPYC), summing to 47 s.", "r²SCAN+rVV10 single point with band energies, 4 runs (10 atoms, 36 k-points): from 11 s (bands at 254 k-points) to 22 s (bands at 320 k-points) on 16 vCPUs, summing to 65 s.", "BoltzTraP2, band interpolation and Boltzmann transport (10 atoms, 4 bands, 530 irreducible k-points): 20 s on 4 vCPUs (AMD EPYC).", "Together these used 22 vCPU-minutes."]}}